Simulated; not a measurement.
{"formula": "Tl2PbMnBr6", "space_group": "R-3", "property": "electric field gradients and quadrupole couplings", "method": {"name": "r²SCAN+U+rVV10 (U = 1.7 eV on Mn)", "program": "dft", "known_error": "In our tests on 74 crystals, none a known magnet or with a U, 83 quadrupole couplings lay typically 10% from the measured ones, but small ones can be far off, and in four salts with nearly degenerate d orbitals Fe's Mössbauer splittings were mostly 1.6 to 3 times too large."}, "notes": ["The gradients are for atoms at rest. Vzz is the tensor's principal value of largest size. A coupling is the size of eQVzz/h, for the isotope's tabulated quadrupole moment Q (Stone, IAEA, INDC(NDS)-0833, 2021).", "Spin–orbit coupling is left out, which can move the gradients at and beside Tl and Pb. In our tests it moved some heavy elements' by next to nothing, and Bi's in Bi₂Se₃ by over half.", "We haven't compared a gradient at Tl and Pb with measurement, so the known error doesn't cover it.", "The gradients are those of the magnetic state, whose order, uneven filling of the orbitals or slight distortion can give a site a gradient or an asymmetry that the structure's symmetry forbids. Where it makes a site's atoms differ, the largest is given. An NQR line leaves out the hyperfine field of that order, which would split it.", "The remaining notes are on the crystal's structure and ground state.", "In our tests on five chlorides and bromides, the gap in r²SCAN with a U was up to 1.5 eV too narrow.", "With spin–orbit coupling a gap in r²SCAN+U+rVV10 is usually too narrow, so it needn't be nearer the real one than the gap without.", "r²SCAN+U+rVV10 can choose the wrong magnetic order, or give one to a crystal that really has none."], "values": {"sites": {"Tl": {"Vzz_1e21_V_per_m2": 6.06, "asymmetry": 0.0}, "Pb": {"Vzz_1e21_V_per_m2": 6.79, "asymmetry": 0.02}, "Mn": {"Vzz_1e21_V_per_m2": 0.33, "asymmetry": 0.01, "isotope": "55Mn", "quadrupole_coupling_size_MHz": 2.59, "highest_NQR_line_MHz": 0.778}, "Br": {"Vzz_1e21_V_per_m2": 16.5, "asymmetry": 0.1, "Vzz_axis": "at 14° to its shortest bond (to Mn)", "isotope": "79Br", "quadrupole_coupling_size_MHz": 123, "highest_NQR_line_MHz": 61.5}}}, "structure": {"cell": {"a": 7.922, "c": 18.203}, "sites": [["Tl", "6c", 0, 0, 0.2694], ["Pb", "3a", 0, 0, 0], ["Mn", "3b", 0, 0, 0.5], ["Br", "18f", 0.0286, 0.4274, 0.25]], "relaxed_in": "r²SCAN+U+rVV10 (U = 1.7 eV on Mn)", "starting_structure": "a calculated one from the Alexandria database"}, "ground_state": {"method": "r²SCAN+U+rVV10", "program": "dft", "energy_above_hull_meV_per_atom": 54, "magnetic_order": "antiferromagnetic"}, "notes_on_the_results": {"notes": ["Among the atoms of Br, Vzz lies along 3 different directions.", "By Löwdin's projections, Br's p orbital along the axis of Vzz holds 1.74 electrons, and the two across it 1.86 each on average. These counts move charge from anions to cations, so they compare only between sites with like neighbours, and to about 0.03 electron. In our tests an imbalance of under 0.2 electron followed the gradient poorly."]}, "run_times": {"this_property": ["r²SCAN+U+rVV10 single point with electric field gradients (20 atoms, 64 k-points, spin-polarised): 42 s on 16 vCPUs (Intel Xeon).", "r²SCAN+U+rVV10 single point (20 atoms, 64 k-points, spin-polarised): 59 s on 16 vCPUs (Intel Xeon).", "Together these used 27 vCPU-minutes."]}}